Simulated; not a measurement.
{"formula": "CsBaB3O6", "space_group": "P321", "property": "band gap", "method": {"name": "HSE06, without phonons or spin–orbit coupling, but for the values that name the coupling", "program": "dft", "known_error": "In our tests on crystals other than halides to which it gave 4 to 6 eV, HSE06 missed 14 measured band gaps by 0.4 eV on average, nearly always too narrow, and 28 edges of absorption by as much, either way."}, "values": {"band_gap_eV": 5.66, "gap_type": "direct", "valence_top_at": "Γ", "conduction_bottom_at": "Γ", "least_direct_gap_eV": 5.66, "band_gap_with_spin_orbit_eV": 5.66}, "structure": {"cell": {"a": 12.556, "c": 7.495}, "sites": [["Cs", "3e", 0.3034, 0, 0], ["Cs", "3e", 0.635, 0, 0], ["Ba", "3f", 0.2962, 0, 0.5], ["Ba", "3f", 0.6311, 0, 0.5], ["B", "6g", 0.0417, 0.9124, 0.7143], ["B", "6g", 0.2048, 0.5791, 0.7112], ["B", "6g", 0.2666, 0.5353, 0.2902], ["O", "6g", 0.0407, 0.1245, 0.2817], ["O", "6g", 0.0853, 0.5009, 0.7041], ["O", "6g", 0.0854, 0.8367, 0.7043], ["O", "6g", 0.208, 0.414, 0.2978], ["O", "6g", 0.2061, 0.6038, 0.2867], ["O", "6g", 0.2487, 0.7066, 0.7145]], "relaxed_in": "r²SCAN", "starting_structure": "a calculated one from the Materials Project"}, "ground_state": {"method": "r²SCAN", "program": "dft", "energy_above_hull_meV_per_atom": 3, "band_gap_eV": 4.54, "magnetic_order": "none"}, "notes_on_the_results": {"notes": ["Spin–orbit coupling doesn't change the gap in r²SCAN on this structure, and so is taken not to change HSE06's."]}, "run_times": {"this_property": ["HSE06 single point with band energies (66 atoms, 9 k-points, bands at 4 k-points): 72 s on 32 vCPUs (AMD EPYC).", "r²SCAN+SOC single point with band energies (66 atoms, 9 k-points, with a search for the band edges over many further k-points): 5.0 min on 16 vCPUs (AMD EPYC).", "Together these used 2.0 vCPU-hours.", "Of these, the runs added for a study of the band edges with spin–orbit coupling (methods run: r²SCAN+SOC) used 81 vCPU-minutes.", "A calculation may also rest on runs that weren't added for it."]}}